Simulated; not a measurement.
{"formula": "ScAlTeO6", "space_group": "P-31c", "property": "infrared spectrum", "method": {"name": "r²SCAN, from the harmonic vibrations at Γ and the Born charges", "program": "dft", "known_error": "In our tests of r²SCAN on 200 measured infrared and Raman lines of 41 crystals, half of the frequencies were within 1.6% and nine in ten within 7%, soft ones worst, but no intensity was compared with a measurement."}, "notes": ["By symmetry, the optical modes are 3A1g + 8Eg, seen in Raman spectra alone; 5A2u + 9Eu, seen in infrared spectra alone; and 4A1u + 5A2g, seen in neither.", "Only a few kinds of bond are examined in naming a mode's motion, so it may also stretch others.", "The lines are at their harmonic, transverse frequencies. Stability away from Γ wasn't calculated. Intensities are areas, averaged over directions and for a mole of the formula as it's written. A relative one has the largest as 100, and is null where symmetry forbids the line. Brackets give the direction of the field that is absorbed. Only the main shares of the kinetic energy are given.", "The values leave out spin–orbit coupling.", "The remaining notes are on the crystal's structure and ground state.", "The gap in r²SCAN is typically 20 to 30% too narrow, by our tests."], "values": {"infrared_active_lines": 14, "strongest_line_cm-1": 541, "its_intensity_km_per_mol": 2406, "total_intensity_km_per_mol": 8044, "highest_polar_longitudinal_frequency_cm-1": 799, "lines": [{"frequency_cm-1": 125, "symmetry": "Eg", "relative_intensity": null, "raman_active": true, "kinetic_energy": "Te 56%, O 34%"}, {"frequency_cm-1": 164, "symmetry": "A2g", "relative_intensity": null, "raman_active": false, "kinetic_energy": "Te 79%, O 20%"}, {"frequency_cm-1": 210, "symmetry": "Eu (⊥ c)", "relative_intensity": 2, "raman_active": false, "kinetic_energy": "Sc 92%"}, {"frequency_cm-1": 232, "symmetry": "A2u (∥ c)", "relative_intensity": 4, "raman_active": false, "kinetic_energy": "Al 45%, Te 32%, O 23%"}, {"frequency_cm-1": 239, "symmetry": "A2g", "relative_intensity": null, "raman_active": false, "kinetic_energy": "Al 66%, O 29%"}, {"frequency_cm-1": 245, "symmetry": "Eu (⊥ c)", "relative_intensity": 37, "raman_active": false, "kinetic_energy": "Sc 81%"}, {"frequency_cm-1": 247, "symmetry": "A2u (∥ c)", "relative_intensity": 24, "raman_active": false, "kinetic_energy": "Sc 62%, O 28%"}, {"frequency_cm-1": 262, "symmetry": "Eu (⊥ c)", "relative_intensity": 6, "raman_active": false, "kinetic_energy": "O 95%"}, {"frequency_cm-1": 312, "symmetry": "Eg", "relative_intensity": null, "raman_active": true, "kinetic_energy": "O 96%"}, {"frequency_cm-1": 333, "symmetry": "A1u", "relative_intensity": null, "raman_active": false, "kinetic_energy": "Sc 92%"}, {"frequency_cm-1": 361, "symmetry": "Eu (⊥ c)", "relative_intensity": 25, "raman_active": false, "kinetic_energy": "O 79%"}, {"frequency_cm-1": 362, "symmetry": "A2u (∥ c)", "relative_intensity": 15, "raman_active": false, "kinetic_energy": "O 76%, Sc 18%"}, {"frequency_cm-1": 380, "symmetry": "Eg", "relative_intensity": null, "raman_active": true, "kinetic_energy": "O 84%, Te 16%"}, {"frequency_cm-1": 397, "symmetry": "A2g", "relative_intensity": null, "raman_active": false, "kinetic_energy": "O 90%"}, {"frequency_cm-1": 399, "symmetry": "A1u", "relative_intensity": null, "raman_active": false, "kinetic_energy": "O 99%"}, {"frequency_cm-1": 426, "symmetry": "Eu (⊥ c)", "relative_intensity": 25, "raman_active": false, "kinetic_energy": "O 77%"}, {"frequency_cm-1": 440, "symmetry": "A1g", "relative_intensity": null, "raman_active": true, "kinetic_energy": "O 100%"}, {"frequency_cm-1": 446, "symmetry": "Eg", "relative_intensity": null, "raman_active": true, "kinetic_energy": "O 75%"}, {"frequency_cm-1": 477, "symmetry": "Eg", "relative_intensity": null, "raman_active": true, "kinetic_energy": "Al 60%, O 35%", "motion": "stretches Al–O"}, {"frequency_cm-1": 479, "symmetry": "Eu (⊥ c)", "relative_intensity": 16, "raman_active": false, "kinetic_energy": "Al 59%, O 30%"}, {"frequency_cm-1": 532, "symmetry": "A2u (∥ c)", "relative_intensity": 33, "raman_active": false, "kinetic_energy": "O 53%, Al 38%", "motion": "stretches Al–O"}, {"frequency_cm-1": 541, "symmetry": "Eu (⊥ c)", "relative_intensity": 100, "raman_active": false, "kinetic_energy": "O 76%, Al 19%", "motion": "stretches Al–O"}, {"frequency_cm-1": 562, "symmetry": "Eg", "relative_intensity": null, "raman_active": true, "kinetic_energy": "O 84%", "motion": "stretches Al–O"}, {"frequency_cm-1": 570, "symmetry": "A2g", "relative_intensity": null, "raman_active": false, "kinetic_energy": "O 85%, Al 15%", "motion": "stretches Al–O"}, {"frequency_cm-1": 602, "symmetry": "Eu (⊥ c)", "relative_intensity": 3, "raman_active": false, "kinetic_energy": "O 99%", "motion": "stretches Te–O"}, {"frequency_cm-1": 612, "symmetry": "Eg", "relative_intensity": null, "raman_active": true, "kinetic_energy": "O 97%", "motion": "stretches Te–O"}, {"frequency_cm-1": 615, "symmetry": "A1g", "relative_intensity": null, "raman_active": true, "kinetic_energy": "O 100%", "motion": "stretches Al–O"}, {"frequency_cm-1": 628, "symmetry": "A1u", "relative_intensity": null, "raman_active": false, "kinetic_energy": "O 97%", "motion": "stretches Al–O"}, {"frequency_cm-1": 637, "symmetry": "A2u (∥ c)", "relative_intensity": 29, "raman_active": false, "kinetic_energy": "O 87%", "motion": "stretches Te–O"}, {"frequency_cm-1": 694, "symmetry": "Eu (⊥ c)", "relative_intensity": 15, "raman_active": false, "kinetic_energy": "O 96%", "motion": "stretches Te–O"}, {"frequency_cm-1": 696, "symmetry": "Eg", "relative_intensity": null, "raman_active": true, "kinetic_energy": "O 95%", "motion": "stretches Te–O"}, {"frequency_cm-1": 738, "symmetry": "A1g", "relative_intensity": null, "raman_active": true, "kinetic_energy": "O 100%", "motion": "stretches Te–O"}, {"frequency_cm-1": 741, "symmetry": "A1u", "relative_intensity": null, "raman_active": false, "kinetic_energy": "O 95%", "motion": "stretches Te–O"}, {"frequency_cm-1": 793, "symmetry": "A2g", "relative_intensity": null, "raman_active": false, "kinetic_energy": "O 75%", "motion": "stretches Te–O"}]}, "structure": {"cell": {"a": 4.957, "c": 9.149}, "sites": [["Sc", "2b", 0, 0, 0], ["Al", "2c", "1/3", "2/3", 0.25], ["Te", "2d", "2/3", "1/3", 0.25], ["O", "12i", 0.0026, 0.355, 0.1361]], "relaxed_in": "r²SCAN", "starting_structure": "a calculated one from the Alexandria database"}, "ground_state": {"method": "r²SCAN", "program": "dft", "energy_above_hull_meV_per_atom": 24, "magnetic_order": "none"}, "notes_on_the_results": {"notes": ["The Born charges, as means over directions and each element's atoms, are 4.24 for Sc, 3.01 for Al, 5.20 for Te and −2.08 for O. A line's dipole needn't follow from the mean Born charges, since their principal values run from 2.34 to 3.35 for Al and from −2.94 to −1.29 for O."]}, "run_times": {"this_property": ["r²SCAN DFPT Γ-point phonons, permittivity and Born charges with their ground state (18 atoms, 75 k-points, further k-points of its own for the field's response): 35 s on 16 vCPUs (AMD EPYC)."]}}